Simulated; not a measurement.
{"what": "the Si 2p and O 1s XPS lines at a defect", "defect": "a vacancy of O", "place": "4.3 Å into the amorphous SiO₂ from interface 2, GaN(1-100) under SiO₂", "stack": "SiO₂ on GaN(1-100)", "series": ["XPS lines: the O vacancy in a stack of SiO₂ on GaN(1-100), by its depth at interface 2, GaN(1-100) under SiO₂"], "model": "The clean cell has 269 atoms and is 12.7 × 10.4 Å in the plane. It repeats 13 Å of GaN and 12 Å of amorphous SiO₂, with no vacuum. In the plane the GaN has r²SCAN's lattice constant (a = 3.184 Å). The film is one small, fully bonded network of about 2.2 g/cm³, which stands in for the glass. Each face has seven Ga–O and seven N–Si bonds to the film. The cell is one of 48 networks that were annealed by switching bonds under a model of springs, with four H atoms on chosen sorts of site. The learned potential PET-MAD relaxed the lowest, and r²SCAN chose among eight for a low energy, a clean gap, a small field in the channel and a usual density. The cell was aged until 47 anneals and pushes with PET-MAD proposed nothing that r²SCAN put 0.01 eV lower. r²SCAN then relaxed its atoms and its period. A real interface has many local structures, and this is only one.", "method": "XPS binding energies by ΔSCF in VASP 6.6.1, with plane waves to 420 eV and PAW potentials, in the screened hybrid HSE06, the meta-GGA r²SCAN and the GGA PBEsol, each self-consistent. A binding energy is the total energy with one core electron taken from one atom, less the ground state's, with the atoms held. The valence electrons relax about the hole. The hole is spherical and has no spin, and the other core electrons are frozen, so there are no multiplets, spin–orbit splittings, satellites or widths. The structures were relaxed beforehand in our DFT code's HSE06. The runs have the one k-point (¼, ¼, ¼). The electron leaves the cell, and the hole's periodic images are removed by this study's own solution of Komsa and Pasquarello's model, with the layers' calculated optical permittivities. That leaves a lone hole at its nearest interface, with the thick layer on each side going on for ever, and with any layer of under 8.5 Å between them as it is. No layer has free carriers. The defect has the lowest form that a search found near its site, from starts that were built by rule or proposed by learned potentials. It's named as it was built, and its bonds show what it became. Only a few of the added and near atoms have a hole. Most near ones were picked for a bond to an added atom or for the largest change of their potential in our DFT code, so they aren't typical. Each charge has the spin that a search for lower electronic states found in our DFT code, and keeps it with the hole. Of the charges that stayed at the defect, those given are up to three that HSE06 has lowest as the Fermi level crosses the gap of GaN, with the one at its top, and the neutral one of a bare O vacancy. None under −4 was tried, and those over +4 only for some impurities and added protons. The defect's own images are removed by that model too, with static permittivities, and its cell is lined up with the clean stack at the far atoms. The PAW files are Ga_d, H, N, O and Si_GW. VASP's warning from BRMIX comes once, as a charged cell's run starts from neutral atoms' densities, and is harmless there. Where mixing didn't settle, a run went on by direct minimisation, and any error from FEXCP is that first try's.", "known_errors": "Against measurements, this study's HSE06 values (r²SCAN's at metals) were off on average by 0.32 eV (28.4%) in 55 shifts of atoms at interfaces or defects (with the right sign in 50 of the 51 of 0.3 eV or more), 0.33 eV (12.1%) in 16 shifts between layers (with the right sign in 16 of the 16 of 0.3 eV or more) and 0.42 eV (42% of a typical shift of 1 eV) in 38 lines counted from another element's or from a metal's Fermi level. Our marks are 25% with nine right signs in ten for each of the first two groups, and 0.5 eV for the third. By those, the first misses. Without GeO₂'s values, whose miss led us to change Ge's PAW file, the first group was 0.29 eV (26.6%) off, and the first misses. 49 more measured values have no calculated one. A measured peak's assignment to a bonding is itself often inferred, and some were measured on another shell, as Ga's and Ge's 3d. Of the shifts in the first two groups, Si's 36 were 0.20 eV (10.8%) off; O's 12 were 0.50 eV (32.1%) off. As a test of the frozen core, HSE06's shifts between gas molecules were set against all-electron ΔSCF in PySCF: Si 2p was, on average over 5 shifts, 0.26 eV (12%) too large; O 1s was, on average over 15 shifts, 0.02 eV (1%) off. In r²SCAN, a cell of twice the area moved six shifts in three clean stacks by up to 0.04 eV (4% of a shift of 1 eV), and a 4 × 4 mesh of k-points by up to 0.01. A shift between two layers includes this model's interface dipole. Its error can only be judged from the band offsets, which have the functional's own error too. Over this study's defects the size checks average 0.02, 0.03 and 0.07 eV at charges 0, ±1 and ±2 (about 9, 3 and 6% of the initial-state changes), though far-reaching forms have none. At ±3 and ±4, where few have one, the correction for the defect's images averages 0.4 eV (25%). No higher charge has one, so those are the least sure. ", "conventions": "A shift is positive where the binding energy is higher, and counts from a layer's mean line in the clean stack: Si 2p and O 1s from that of the amorphous SiO₂. A mean line is that of the layer's regular inner atoms, with their mean initial state and the mean screening of up to three of them. A shift's initial-state part is that of the core's Kohn–Sham level in the ground state, and its final-state part is the rest, which comes from how the hole is screened. Each binding energy is calculated as a difference from the same line in a gas, and put on an absolute scale by the measured Si 2p at 107.3 eV in SiH₄ (as given in Ozaki, arXiv:1607.05544, 2016) and O 1s at 539.9 eV in H₂O (as given in Huang, J. Chem. Theory Comput., 20, 7990, 2024). A shift uses no measured value. The valence edge of GaN is its bulk's, at the layer's middle in the clean stack, in each functional's own bands, and a crystal's includes spin–orbit coupling. Its distance from this cell's last filled level is our DFT code's, with r²SCAN's for PBEsol. A measurement from the Fermi level is higher by that level's height over the edge. An IAO charge is an atom's charge in our DFT code's intrinsic atomic orbitals, in HSE06, without the hole. Atoms keep their numbers in the clean stack. A depth counts from the plane that divides two layers, which an interface's own atoms can lie on either side of. Both interfaces are GaN(1-100) under SiO₂. Added atoms follow the last. A change is an atom's binding energy with the defect, less its own in the clean stack. Places in Å count from the defect's centre, with z across the layers. In the model of the images the defect is three Gaussian charges of either sign, at that centre and 4 Å above and below it, which add up to its own and are fitted to the far atoms' levels. A size check is what a cell of twice the area, relaxed again, would add to a line's initial-state part, going by the potential at that atom in our DFT code's HSE06. The values don't include it.", "mean_lines_of_the_clean_stack": [{"line": "Si 2p", "layer": "amorphous SiO₂", "inner_atoms": 19, "of_which_a_hole_counts_in_the_mean": 3, "shift_eV": "the zero", "Si 2p binding energy from the valence edge of GaN, eV": {"HSE06": 100.63, "r²SCAN": 101.19, "PBEsol": 101.28}, "standard_deviation_of_their_initial_state_shifts_in_PBEsol_eV": 0.22, "slope_of_the_layer's_initial_state_shifts_along_z_in_PBEsol_eV_per_nm": 0.37, "part of the line that is screening by the other layers, in the continuum model, eV": -0.16}, {"line": "O 1s", "layer": "amorphous SiO₂", "inner_atoms": 36, "of_which_a_hole_counts_in_the_mean": 3, "shift_eV": "the zero", "O 1s binding energy from the valence edge of GaN, eV": {"HSE06": 529.73, "r²SCAN": 530.36, "PBEsol": 530.69}, "standard_deviation_of_their_initial_state_shifts_in_PBEsol_eV": 0.16, "slope_of_the_layer's_initial_state_shifts_along_z_in_PBEsol_eV_per_nm": 0.37, "part of the line that is screening by the other layers, in the continuum model, eV": -0.13}], "the_same_atoms_in_the_clean_stack": [{"atom": "Si174", "place": "4.9 Å into the amorphous SiO₂ from interface 2", "bonds_angstrom": {"O209": 1.601, "O231": 1.603, "O217": 1.609, "O251": 1.62}, "iao_charge": 1.84, "Si 2p shift, eV": {"HSE06": -0.16, "r²SCAN": -0.16, "PBEsol": -0.16}, "parts_of_PBEsol's_shift_eV": {"initial_state": -0.13, "final_state": -0.03}}, {"atom": "Si170", "place": "3.5 Å into the amorphous SiO₂ from interface 2", "bonds_angstrom": {"O246": 1.609, "O209": 1.612, "O265": 1.63, "O236": 1.631}, "iao_charge": 1.85, "Si 2p shift, eV": {"HSE06": -0.06, "r²SCAN": -0.06, "PBEsol": -0.06}, "parts_of_PBEsol's_shift_eV": {"initial_state": 0.1, "final_state": -0.16}}, {"atom": "O259", "place": "5.3 Å into the amorphous SiO₂ from interface 2", "bonds_angstrom": {"Si196": 1.627, "Si194": 1.639}, "bond_angles_degrees": [142], "iao_charge": -0.92, "O 1s shift, eV": {"HSE06": -0.06, "r²SCAN": -0.06, "PBEsol": -0.05}, "parts_of_PBEsol's_shift_eV": {"initial_state": 0.14, "final_state": -0.19}}], "with_the_defect": [{"charge": "+2", "net_spin_moment_mu_B": 0, "Fermi levels at which our DFT code's HSE06 has it lowest of the charges that stayed at the defect, in eV over the valence edge of GaN where that layer comes nearest, in a gap of 3.21 eV": [0.0, 2.3], "place": "4.3 Å into the amorphous SiO₂ from interface 2", "new_bonds_angstrom": {"Si170–O229": 1.75, "Si174–O259": 1.82}, "atoms_with_a_hole": [{"atom": "Si174", "which": "2.7 Å from the defect's centre", "place": "5.3 Å into the amorphous SiO₂ from interface 2", "bonds_angstrom": {"O231": 1.57, "O251": 1.583, "O217": 1.618, "O259": 1.82}, "iao_charge": 1.85, "Si 2p shift, eV": {"HSE06": 2.31, "r²SCAN": 2.25, "PBEsol": 2.15}, "parts_of_PBEsol's_shift_eV": {"initial_state": 2.26, "final_state": -0.11}, "change_eV": {"HSE06": 2.48, "r²SCAN": 2.41, "PBEsol": 2.32}, "parts_of_PBEsol's_change_eV": {"initial_state": 2.39, "final_state": -0.07}, "size_check_eV": -0.22}, {"atom": "Si170", "which": "2.7 Å from the defect's centre", "place": "2.7 Å into the amorphous SiO₂ from interface 2", "bonds_angstrom": {"O246": 1.599, "O236": 1.616, "O265": 1.617, "O229": 1.747}, "iao_charge": 1.83, "Si 2p shift, eV": {"HSE06": 1.7, "r²SCAN": 1.63, "PBEsol": 1.56}, "parts_of_PBEsol's_shift_eV": {"initial_state": 1.9, "final_state": -0.34}, "change_eV": {"HSE06": 1.75, "r²SCAN": 1.7, "PBEsol": 1.62}, "parts_of_PBEsol's_change_eV": {"initial_state": 1.8, "final_state": -0.18}, "size_check_eV": -0.16}, {"atom": "O259", "which": "4.5 Å from the defect's centre", "place": "5.6 Å into the amorphous SiO₂ from interface 2", "bonds_angstrom": {"Si196": 1.779, "Si194": 1.79, "Si174": 1.82}, "bond_angles_degrees": [86, 128, 142], "iao_charge": -0.84, "O 1s shift, eV": {"HSE06": 3.11, "r²SCAN": 3.05, "PBEsol": 2.93}, "parts_of_PBEsol's_shift_eV": {"initial_state": 3.53, "final_state": -0.6}, "change_eV": {"HSE06": 3.17, "r²SCAN": 3.11, "PBEsol": 2.98}, "parts_of_PBEsol's_change_eV": {"initial_state": 3.39, "final_state": -0.41}, "size_check_eV": -0.03}], "near_atoms_angstrom": {"O246": [-0.4, -0.68, 2.13], "O216": [-1.59, -1.12, -1.68], "O231": [1.06, 2.09, -1.23], "Si174": [-0.44, 2.49, -1.02], "Si170": [-0.38, -2.19, 1.6], "O251": [-1.49, 1.55, -1.75], "O217": [-0.92, 2.72, 0.5], "O236": [1.1, -2.56, 1.07], "O265": [-1.57, -2.51, 0.55], "Si166": [-1.54, 0.16, -2.64], "O253": [2.47, -0.07, -1.85], "O238": [2.14, -0.51, 2.2], "Si176": [-2.25, -2.4, -0.95], "Si175": [-1.16, 0.22, 3.24], "Si165": [2.27, 1.48, -2.16], "O241": [-0.24, 0.19, -3.58], "Si184": [2.44, -2.09, 1.92], "O259": [-0.71, 4.28, -1.25]}, "PBEsol's initial-state changes of the near atoms' lines, with no hole, eV": {"O246 1s": 1.49, "O216 1s": 1.69, "O231 1s": 2.02, "Si174 2p": 2.39, "Si170 2p": 1.8, "O251 1s": 1.96, "O217 1s": 1.77, "O236 1s": 1.35, "O265 1s": 1.58, "Si166 2p": 1.75, "O253 1s": 1.15, "O238 1s": 0.93, "Si176 2p": 1.8, "Si175 2p": 1.16, "Si165 2p": 1.32, "O241 1s": 1.34, "Si184 2p": 0.97}}, {"charge": "0", "net_spin_moment_mu_B": 0, "Fermi levels at which our DFT code's HSE06 has it lowest of the charges that stayed at the defect, in eV over the valence edge of GaN where that layer comes nearest, in a gap of 3.21 eV": [2.31, 3.21], "place": "4.3 Å into the amorphous SiO₂ from interface 2", "new_bonds_angstrom": {"Si170–Si174": 2.41}, "atoms_with_a_hole": [{"atom": "Si174", "which": "1.2 Å from the defect's centre", "place": "4.6 Å into the amorphous SiO₂ from interface 2", "bonds_angstrom": {"O231": 1.612, "O251": 1.629, "O217": 1.631, "Si170": 2.41}, "iao_charge": 1.38, "Si 2p shift, eV": {"HSE06": -0.88, "r²SCAN": -0.93, "PBEsol": -0.83}, "parts_of_PBEsol's_shift_eV": {"initial_state": -0.33, "final_state": -0.5}, "change_eV": {"HSE06": -0.72, "r²SCAN": -0.77, "PBEsol": -0.66}, "parts_of_PBEsol's_change_eV": {"initial_state": -0.2, "final_state": -0.46}, "size_check_eV": 0.03}, {"atom": "Si170", "which": "1.3 Å from the defect's centre", "place": "3.6 Å into the amorphous SiO₂ from interface 2", "bonds_angstrom": {"O246": 1.62, "O265": 1.64, "O236": 1.65, "Si174": 2.41}, "iao_charge": 1.41, "Si 2p shift, eV": {"HSE06": -0.76, "r²SCAN": -0.82, "PBEsol": -0.72}, "parts_of_PBEsol's_shift_eV": {"initial_state": -0.15, "final_state": -0.57}, "change_eV": {"HSE06": -0.7, "r²SCAN": -0.76, "PBEsol": -0.66}, "parts_of_PBEsol's_change_eV": {"initial_state": -0.25, "final_state": -0.41}, "size_check_eV": 0.02}, {"atom": "O259", "which": "4.7 Å from the defect's centre", "place": "5.3 Å into the amorphous SiO₂ from interface 2", "bonds_angstrom": {"Si196": 1.634, "Si194": 1.642}, "bond_angles_degrees": [140], "iao_charge": -0.92, "O 1s shift, eV": {"HSE06": -0.09, "r²SCAN": -0.1, "PBEsol": -0.08}, "parts_of_PBEsol's_shift_eV": {"initial_state": 0.12, "final_state": -0.2}, "change_eV": {"HSE06": -0.03, "r²SCAN": -0.04, "PBEsol": -0.03}, "parts_of_PBEsol's_change_eV": {"initial_state": -0.02, "final_state": -0.01}, "size_check_eV": 0.02}], "near_atoms_angstrom": {"Si174": [-0.29, 1.16, -0.3], "Si170": [-0.18, -1.03, 0.7], "O231": [1.07, 1.67, -0.99], "O251": [-1.44, 0.95, -1.44], "O265": [-1.45, -1.86, 0.08], "O236": [1.17, -1.98, 0.64], "O246": [-0.36, -0.75, 2.29], "O217": [-0.81, 2.43, 0.57], "O238": [2.15, -0.22, 2.1], "Si166": [-1.57, 0.07, -2.78], "O253": [2.75, -0.04, -1.9], "Si165": [2.26, 1.48, -2.03], "Si184": [2.4, -1.8, 1.72], "O216": [-1.94, -1.45, -2.47], "Si175": [-1.16, 0.15, 3.32], "Si176": [-2.33, -2.36, -1.2], "O241": [-0.18, 0.11, -3.6], "O259": [-0.44, 4.53, -1.02]}, "PBEsol's initial-state changes of the near atoms' lines, with no hole, eV": {"Si174 2p": -0.2, "Si170 2p": -0.25, "O231 1s": 0.0, "O251 1s": 0.01, "O265 1s": -0.04, "O236 1s": 0.0, "O246 1s": 0.05, "O217 1s": -0.09, "O238 1s": 0.0, "Si166 2p": -0.04, "O253 1s": -0.01, "Si165 2p": 0.04, "Si184 2p": 0.03, "O216 1s": -0.03, "Si175 2p": -0.03, "Si176 2p": -0.04, "O241 1s": -0.04}}], "agreement_of_the_functionals_on_the_changes": {"margin": 0.1, "all methods": {"on_each_atom's_sign": {"agree": 5, "disagree": 0, "too_close_to_tell": 1}, "on_each_pair's_order": {"agree": 14, "disagree": 0, "too_close_to_tell": 1}}, "r²SCAN against HSE06": {"on_each_atom's_sign": {"agree": 5, "disagree": 0, "too_close_to_tell": 1}, "on_each_pair's_order": {"agree": 14, "disagree": 0, "too_close_to_tell": 1}, "mean_difference": -0.05, "mean_absolute_difference_as_percent_of_the_mean_size": 3.4, "mean_absolute_difference_in_changes_between_atoms_as_percent_of_their_mean_size": 1.1}, "PBEsol against HSE06": {"on_each_atom's_sign": {"agree": 5, "disagree": 0, "too_close_to_tell": 1}, "on_each_pair's_order": {"agree": 14, "disagree": 0, "too_close_to_tell": 1}, "mean_difference": -0.0633, "mean_absolute_difference_as_percent_of_the_mean_size": 6.6, "mean_absolute_difference_in_changes_between_atoms_as_percent_of_their_mean_size": 6.4}}, "median minutes for one hole on 32 CPUs, with each functional starting from the last one's orbitals": {"PBEsol": 6.5, "r²SCAN": 7.3, "HSE06": 58.6}, "run_times": ["single points of the ground state in VASP, in PBEsol, then r²SCAN, then HSE06, 3 runs (268 to 269 atoms): 3,775 to 5,409 s each on 32 vCPUs (AMD EPYC, Intel Xeon).", "single points with a core hole in VASP, in PBEsol, then r²SCAN, then HSE06, 15 runs (268 to 269 atoms): 2,871 to 5,590 s each on 32 vCPUs (AMD EPYC, Intel Xeon)."]}